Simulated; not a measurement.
{"formula": "RhSi2O(PO4)3", "space_group": "P321", "property": "Pockels effect", "method": {"name": "r²SCAN perturbation theory for χ⁽²⁾, the Raman tensors, the Born charges and the vibrations at Γ, in a clamped cell at 0 K and at low optical frequency", "program": "The DFT code, with our own scripts for combining those by Veithen, Gonze and Ghosez's formula", "known_error": "In our tests on ten bulk crystals with gaps over 1.5 eV in r²SCAN, a main entry was typically 16% from the measured one and 0.6 to 1.3 times it, but three or four times off against films of AlN and GaN, and other entries were rougher."}, "notes": ["r is in Voigt's notation, with x along a and z along c. Symmetry gives the entries that aren't listed, and all change sign in the inverted crystal.", "Each largest value is over all polarisations of the light and directions of the field. The field's sense, which isn't given, is the one that makes r positive, and its parts' signs follow that.", "A field E changes the refractive index n by −n³rE/2.", "A direction in square brackets is a lattice vector's.", "The remaining notes are on the crystal's structure and ground state.", "In our tests on compounds of Rh, Ir, Pd, Pt or Au with oxygen or a halogen, the gap in r²SCAN was typically 30 to 50% narrower than HSE06's, which may itself be too wide."], "structure": {"cell": {"a": 8.124, "c": 8.752}, "sites": [["Rh", "2c", 0, 0, 0.2455], ["Si", "2d", "1/3", "2/3", 0.1343], ["Si", "2d", "1/3", "2/3", 0.4991], ["P", "3e", 0.2871, 0, 0], ["P", "3f", 0.7193, 0, 0.5], ["O", "2d", "1/3", "2/3", 0.3171], ["O", "6g", 0.0986, 0.8601, 0.3734], ["O", "6g", 0.1029, 0.2438, 0.8775], ["O", "6g", 0.1462, 0.4818, 0.0726], ["O", "6g", 0.153, 0.6755, 0.5693]], "relaxed_in": "r²SCAN", "starting_structure": "a calculated one from the Materials Project"}, "values": {"largest_r_pm_per_V": 0.11, "largest_n3r_pm_per_V": 0.49, "largest_n3r_over_the_permittivity_along_the_field_pm_per_V": 0.1, "of_the_largest_r": {"light_polarised": "at θ = 80° from z and φ = −30° from x", "field": "along [110]", "electrons_part_pm_per_V": 0.04, "ions_part_pm_per_V": 0.07, "clamped_permittivity_along_the_field": 4.91, "vibrations_that_give_most": [{"frequency_cm-1": 473, "part_pm_per_V": 0.1, "kinetic_energy": "71% on O, 16% on Si and 12% on P"}, {"frequency_cm-1": 593, "part_pm_per_V": -0.09, "kinetic_energy": "72% on O and 21% on P"}]}, "r_pm_per_V": {"r11": 0.11, "r41": -0.02}, "electrons_parts_pm_per_V": {"r11": 0.04, "r41": 0.0}, "ions_parts_pm_per_V": {"r11": 0.07, "r41": -0.02}, "refractive_indices_for_light_polarised": {"across c": 1.634, "along c": 1.675}}, "ground_state": {"method": "r²SCAN", "program": "dft", "energy_above_hull_meV_per_atom": 6, "magnetic_order": "none"}, "notes_on_the_results": {"notes": ["The electrons' response keeps r²SCAN's own gap, which is about 2.7 eV on its k-mesh, though a mesh can miss the band edges. The cell is clamped, as above its acoustic resonances, so the part that a piezoelectric strain adds is left out.", "The product n³r is largest for about the same light and field as r.", "The ratio of n³r to the clamped permittivity along the field is largest for about the same light and field as r."]}, "run_times": {"this_property": ["r²SCAN DFPT Raman tensors and χ⁽²⁾ with their ground state (38 atoms, 3×3×3 k-mesh, further k-points of its own for the field's response): 6.1 min on 16 vCPUs (Intel Xeon).", "r²SCAN DFPT Γ-point phonons, permittivity and Born charges with their ground state (38 atoms, 36 k-points, further k-points of its own for the field's response): 5.1 min on 16 vCPUs (Intel Xeon).", "Together these used 3.0 vCPU-hours."]}}